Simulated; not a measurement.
{"formula": "Pd3P2S8", "space_group": "P-3m1", "property": "the gap, split-off energies, and Rashba and valley splittings of an insulator", "method": {"name": "a study of the band edges with spin–orbit coupling, starting from the crystal as relaxed in r²SCAN+rVV10", "program": "dft", "settings": {"functional": "r2SCAN"}, "run_in": "r²SCAN with spin–orbit coupling", "as_run": ["The DFT code calculated the crystal again in r²SCAN with spin–orbit coupling, self-consistently and with no atom moved."], "in_general": "The DFT code finds the band edges self-consistently with spin–orbit coupling, on the ground state's structure. A Rashba or other linear coefficient is half the slope at which the spins' branches part, from where time reversal joins them. In r²SCAN, split-off energies lie typically 5% under the measurements in Carrier and Wei (arXiv:cond-mat/0403409). One giant Rashba splitting matches Sakano's photoemission (arXiv:1205.3005). The gaps are too narrow. The DFT code gives the levels and spins. Our own scripts take their differences and slopes, and take the crystal field out of a split-off energy by Hopfield's model."}, "notes": ["The DFT code calculated the crystal again in r²SCAN with spin–orbit coupling, self-consistently and with no atom moved.", "The crystal has an inversion, which with time reversal keeps every level twofold, so no band's spins are split."], "values": {"band_gap_with_spin–orbit_coupling_in_r²SCAN_in_eV": 1.62, "split-off_energy_of_the_valence_edge_in_r²SCAN_in_eV": null, "spin_splitting_at_the_valence_edge_in_r²SCAN_in_meV": 0, "linear_coefficient_of_the_valence_edge's_spin_splitting_in_r²SCAN_in_eV_Å": 0, "share_of_Rashba's_pattern_in_the_valence_edge's_spins_in_r²SCAN_in_%": 0, "share_of_the_valence_edge's_spins_on_one_axis_in_r²SCAN_in_%": null, "overall_share_of_the_valence_edge's_spins_on_one_axis_in_r²SCAN_in_%": null, "split-off_energy_of_the_conduction_edge_in_r²SCAN_in_eV": null, "spin_splitting_at_the_conduction_edge_in_r²SCAN_in_meV": 0, "linear_coefficient_of_the_conduction_edge's_spin_splitting_in_r²SCAN_in_eV_Å": 0, "share_of_Rashba's_pattern_in_the_conduction_edge's_spins_in_r²SCAN_in_%": 0, "share_of_the_conduction_edge's_spins_on_one_axis_in_r²SCAN_in_%": null, "overall_share_of_the_conduction_edge's_spins_on_one_axis_in_r²SCAN_in_%": null, "valley_splitting_of_the_valence_edge_in_r²SCAN_in_meV": 0}, "structure": {"cell": {"a": 6.882, "c": 7.242}, "sites": [["Pd", "3e", 0.5, 0, 0], ["P", "2d", "1/3", "2/3", 0.3333], ["S", "2d", "1/3", "2/3", 0.5972], ["S", "6i", 0.1794, 0.8206, 0.1872]], "relaxed_in": "r²SCAN+rVV10", "starting_structure": "a measured one from the Crystallography Open Database"}, "notes_on_the_results": {"notes": ["Band gap with the coupling: 1.62 eV, indirect, from A to K, against 1.70 eV without it.", "Without the coupling, neither edge is a threefold level that lies clear of the other bands, so no split-off energy is given."]}, "run_times": {"this_calculation": ["r²SCAN single point, 2 runs (13 atoms): 10 s (48 k-points) and 12 s (144 k-points) on 4 vCPUs (AMD EPYC).", "r²SCAN single point with band energies, 2 runs (13 atoms, 48 k-points): 9 s (bands at 19 k-points) and 13 s (bands at 40 k-points) on 4 vCPUs (AMD EPYC).", "r²SCAN+SOC single point with band energies (13 atoms, 48 k-points, with a search for the band edges over many further k-points): 13 s on 16 vCPUs (AMD EPYC).", "Together these used 6.4 vCPU-minutes."]}}